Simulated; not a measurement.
{"formula": "UTe4Br5", "space_group": "P-1", "property": "altermagnetism and spin splitting", "method": {"name": "r²SCAN+rVV10", "program": "dft", "known_error": "Its classing of a given order agreed with a second analysis for all 137 antiferromagnets in our tests, so it is as sure as the calculated order and structure."}, "notes": ["These values belong to the calculated collinear order, which may well not be the real one, and another order would have others.", "The values leave out spin–orbit coupling.", "The remaining notes are on the crystal's structure and ground state.", "A partly filled 5f shell has several states in r²SCAN, and a calculation can end in one that is up to 0.1 eV per atom above the lowest, with another gap and another ranking of the magnetic orders.", "The moments on uranium are the spins alone, without the orbital moment, which opposes the spin and is usually as large or larger. The real moments on uranium, and their order, may be quite different, or they may vanish.", "r²SCAN puts the filled 5f levels of uranium too high and the empty ones too low, so the real gap may be much wider than r²SCAN's, as it was by 1.5 to 2 eV in our tests of three dioxides.", "With spin–orbit coupling a gap in r²SCAN+rVV10 is usually too narrow, so it needn't be nearer the real one than the gap without.", "r²SCAN+rVV10 can choose the wrong magnetic order, or give one to a crystal that really has none."], "caution": "The crystal's structure or ground state is in some doubt; see the notes after the results.", "values": {"is_altermagnet": false, "largest_spin_moment_within_a_sphere_μB": 1.95}, "structure": {"cell": {"a": 9.045, "b": 12.022, "c": 13.679, "alpha": 81.3, "beta": 75.89, "gamma": 78.96}, "sites": [["U", "2i", 0.0787, 0.283, 0.2608], ["U", "2i", 0.3748, 0.8057, 0.8042], ["Te", "2i", 0.0037, 0.7907, 0.1358], ["Te", "2i", 0.0023, 0.8511, 0.3132], ["Te", "2i", 0.2308, 0.3549, 0.7993], ["Te", "2i", 0.2283, 0.6746, 0.3857], ["Te", "2i", 0.3421, 0.3222, 0.5903], ["Te", "2i", 0.3815, 0.6057, 0.1967], ["Te", "2i", 0.4099, 0.8349, 0.3922], ["Te", "2i", 0.4626, 0.217, 0.8801], ["Br", "2i", -0.0052, 0.4875, 0.3602], ["Br", "2i", 0.0333, 0.8588, 0.8503], ["Br", "2i", 0.0394, 0.1332, 0.4322], ["Br", "2i", 0.1275, 0.4205, 0.0852], ["Br", "2i", 0.2633, 0.6693, 0.6846], ["Br", "2i", 0.291, 0.937, 0.9702], ["Br", "2i", 0.3408, 0.1144, 0.182], ["Br", "2i", 0.3595, 0.9739, 0.6453], ["Br", "2i", 0.3563, 0.3222, 0.3249], ["Br", "2i", 0.3764, 0.617, 0.9381]], "relaxed_in": "r²SCAN+rVV10", "starting_structure": "a measured one from the Crystallography Open Database"}, "ground_state": {"method": "r²SCAN+rVV10", "program": "dft", "energy_above_hull_meV_per_atom": 0, "magnetic_order": "antiferromagnetic", "kind_of_order_is_decided_in_this_method": false}, "notes_on_the_results": {"notes": ["In the calculated order, spins are parallel out to 4.74 Å, and opposed in all of the U1–U1 pairs at 8.43 Å and in all of the U1–U2 pairs at 8.49 Å. An element's sites are numbered as they come in the structure. The real crystal's pattern can be another.", "It isn't an altermagnet, since an inversion takes one spin's atoms to the other's, which makes the two spins' bands the same at every k-point. None of the orders that were searched is one.", "The remaining notes are on the crystal's structure and ground state.", "The magnetic order is undecided, since the lowest states are too close to rank with confidence.", "The gap depends on the order: in r²SCAN+rVV10 and on the same k-points, another state, with a net moment of 2.0 μB per formula unit, has a gap that is 0.05 eV narrower.", "The ground state's band edges weren't searched for again with spin–orbit coupling, so its gap with that may be too wide."]}}